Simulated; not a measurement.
{"formula": "ZnS", "space_group": "F-43m", "property": "relaxed structure and ground state", "method": {"name": "r²SCAN", "program": "VASP 6.6.1", "in_general": "The crystal is relaxed with density functional theory in VASP, a plane-wave PAW code, using r²SCAN, a meta-GGA functional, with spin. DFT starts from a learned potential's guess (PET-MAD or PET-OMat) where that lies near the starting structure, and from the starting structure too where the guess goes far. A few collinear magnetic orders are tried wherever a moment survives, and the relaxation keeps the starting symmetry unless such an order lowers it. All this is at 0 K, for perfectly ordered crystals, without zero-point energy, spin–orbit coupling, a Hubbard U or long-range dispersion forces. VASP gives the energies, forces and stresses, and our own optimiser moves the atoms and the cell, with the stress corrected for the finite cutoff."}, "values": {"volume_Å3_per_atom": 19.58, "density_g_per_cm3": 4.13, "formation_energy_eV_per_atom": -0.984, "cohesive_energy_eV_per_atom": 3.18, "band_gap_eV": 2.69, "least_direct_gap_eV": 2.69, "magnetic_order": "none"}, "structure": {"cell": {"a": 5.391}, "sites": [["Zn", "4a", 0, 0, 0], ["S", "4c", 0.25, 0.25, 0.25]], "relaxed_in": "r²SCAN", "starting_structure": "a measured one from the Crystallography Open Database", "before_relaxation": {"space_group": "F-43m", "cell": {"a": 5.409}, "sites": [["Zn", "4a", 0, 0, 0], ["S", "4c", 0.25, 0.25, 0.25]]}}, "measured": ["Measured at an unlisted temperature: a = 5.409 Å (Skinner, American Mineralogist 46, 1399, 1961; COD 9000107). The relaxed volume is 1.0% smaller."], "notes_on_the_results": {"notes": ["Relaxed ZnS: space group F-43m, 2 atoms in the primitive cell, 19.58 Å³ per atom, 4.13 g/cm³", "Neighbours: Zn has 4 S at 2.33 Å [ZnS₄ tetrahedron]. S has 4 Zn at 2.33 Å. The shortest Zn–Zn distance is 3.81 Å.", "Formation energy: −0.984 eV per atom, from hcp Zn (space group P6_3/mmc) and orthorhombic S₈ (space group Fddd).", "Cohesive energy: 3.18 eV per atom, from free atoms. The elements' own are Zn 1.46, S 2.93.", "Magnetism: no moments survive from a start with parallel spins.", "Band gap (r²SCAN): 2.69 eV, direct, at Γ."]}, "run_times": {"this_calculation": ["VASP, r²SCAN single point, 2 runs (2 atoms): 13 s (5×5×5 k-mesh, spin-polarised, light settings) and 13 s (8×8×8 k-mesh) on 4 vCPUs (AMD EPYC).", "The learned potential PET-OMat, finite-difference Hessian to precondition DFT's relaxation (2 atoms): 7 s on 4 vCPUs (Intel Xeon).", "VASP, r²SCAN relaxation (2 atoms, 5×5×5 k-mesh, 3 steps): 30 s on 4 vCPUs (AMD EPYC).", "VASP, r²SCAN single point with band energies (2 atoms, 6×6×6 k-mesh, bands at 70 k-points): 25 s on 4 vCPUs (AMD EPYC).", "Together these used 5.9 vCPU-minutes."]}}